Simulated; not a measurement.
{"step": "AlH(CH3)2* → AlH(CH3)* + CH3*", "face": "NiAl(110)", "about": "Part of a network of reactions for the thermal atomic layer deposition of NiAl on itself. The slab was cut from the crystal at rev-vdW-DF2's lattice (a = 2.881 Å), and is 6.2 Å thick, with its lowest 50% of atoms held and Al and Ni outermost. In rev-vdW-DF2 it had the lowest surface energy of 8 endings of 5 low-index faces that aren't polar, each in its smallest cell, at chemical potentials midway between those of the film's equilibria with its two neighbouring solids. In rev-vdW-DF2's tests of this slab with Cl, CO and an adatom, a finer k-mesh than the energies' moved an energy of adsorption by up to 0.02 eV (1.2%), a wider cell (where the site was the same) by 0.01 eV (1.1%), and more held layers by 0.04 eV (2.9%), where the percentages are of those energies' mean size.", "method": "Plane-wave PAW DFT in our DFT code. rev-vdW-DF2 made the structures and vibrations, from starts that learned potentials proposed, and r²SCAN+rVV10, optB88-vdW and RPBE are single points on those structures. optB88-vdW is close kin to rev-vdW-DF2, so their agreement shows little, and RPBE has no dispersion, so it binds large fragments too weakly. A star marks what is adsorbed. Each fragment is alone in its cell on a clean face, where a film that grows is crowded and rough. Energies are electronic, with no zero-point energy unless they say so. The slab is Al32Ni32, with its lowest 32 atoms held, in a cell of 0.94 nm² by 25 Å, with a dipole correction. Its k-mesh is 2×2 shifted for structures and 3×3 for energies, which are extrapolated from a Gaussian smearing of 0.2 eV. Each energy had a search for lower electronic states. rev-vdW-DF2's also tested for a magnet, and the other methods have spin only where it found one. Wavenumbers are with the slab held still, so by the reduced mass the stretch of a bond to one of its atoms is too low, by up to about half where that atom is much the lighter. Reactants and products are each at their lowest found, and apart, from runs that aren't among those timed here. For a metal complex that any cycle doses, a whole silane, H2, O2, O3 and N2O, that is only among the forms in which it lands from the gas. Free molecules and solids were relaxed in rev-vdW-DF2 too, in cells and meshes of their own, and each method has one cutoff for them and the slab. Atoms count as bonded within 1.22 times the sum of their covalent radii plus 0.1 Å, and hollows of different stacking aren't told apart.", "search": "The learned potential PET-MAD began 18 scans and 40 guesses with the bonds half made, and refined the lowest, which it also tried at 24 other places. Another learned potential climbed from 32 copies of the lowest tops. DFT tried 1 of the lowest paths, and a lower one may exist. Moves between sites and conformers are taken to be faster than the step. One calculator jumped between all these structures, which is the likely cause of any warning on its trajectory's energy.", "known_errors": ["Against 15 barriers of small molecules on Ru, Rh, Ir and NiAl, derived from measurements (three are those of functionals that match molecular beams, one of them RPBE), the mean absolute error was 0.41 eV (46% of the mean size) in rev-vdW-DF2, 0.50 (55%) in r²SCAN+rVV10, 0.35 (39%) in optB88-vdW and 0.16 (18%) in RPBE. On average rev-vdW-DF2 put the 7 from the gas 0.56 eV (77%) too low, the 5 splittings on the surface 0.29 eV (31%) too low and the 3 recombinations 0.28 eV (22%) too high. In rev-vdW-DF2, 29 differences between them of over 0.2 eV (0.87 on average) were 58% off, and 86% had the right sign. So rev-vdW-DF2 missed our pass mark (0.2 eV and 25%, with differences under 50% off and 85% right in sign). RPBE met it. Trends between faces are barely tested. No measured case had a halogen, a precursor or a large ligand, or was on Mo or a silicide.", "In all 26 whole reactions that were checked against tabulated enthalpies (of metal halides, carbonyls and RuO₄), all four methods put the way from the gaseous precursor to the film too far uphill, by a mean 1.6 to 1.9 eV a molecule (47% to 57% of the mean size). Their spread doesn't show this error, and how it's shared among the steps is unknown.", "A random 162 steps were searched again on PET-MAD alone, about three times as hard and from another seed. In rev-vdW-DF2 its top was over 0.1 eV lower (about 14% of a typical barrier) in 24, and that much higher in 11. Only 10 of the lower ones were converged saddles that lead to the products, and those were at most 0.5 eV lower.", "As a test of the program alone, VASP made r²SCAN+rVV10 single points on the same structures for 1099 steps of smaller fragments without spin. Its barriers differed from our DFT code's by a mean 0.004 eV (0.6% of their mean size), and by at most 0.03."], "outcome": "The top is a saddle that was converged on DFT's forces, with a negative curvature along its mode. DFT relaxations from its two sides gave the structures before and after it. Those could stop at 0.05 eV/Å, so either may be a shelf and no true minimum.", "top_above_the_reactants_eV": {"rev-vdW-DF2": 0.39, "r²SCAN+rVV10": 0.31, "optB88-vdW": 0.43, "RPBE": 0.53, "range": "0.22 eV, 53% of their mean size (0.12 eV without RPBE)"}, "top_above_the_free_molecule_eV": {"rev-vdW-DF2": -1.4, "r²SCAN+rVV10": -1.78, "optB88-vdW": -1.29, "RPBE": -0.54, "range": "1.24 eV, 99% of their mean size (0.49 eV without RPBE)", "signs": "agree"}, "reaction_energy_eV": {"rev-vdW-DF2": 0.28, "r²SCAN+rVV10": 0.11, "optB88-vdW": 0.39, "RPBE": 0.39, "range": "0.28 eV, 96% of their mean size (0.28 eV without RPBE)", "signs": "agree"}, "rates": {"about": "By transition-state theory, at kT/h over the highest in free energy of the top and the two sides, with no tunnelling, diffusion or count of equivalent paths. Where two fragments meet, a constant is per site, and is to be multiplied by both coverages. The adsorbate's atoms vibrate harmonically on a rigid slab, with imaginary modes and those under 50 cm⁻¹ raised to that, which understates the entropy of what is loosely bound.", "°C": [200, 300, 400], "forward": {"rev-vdW-DF2_zero_point_change_to_the_top_eV": -0.01, "rev-vdW-DF2_prefactor_over_the_top_at_300_°C_per_s": "9.6e+11", "log10_rate_constant_per_s": {"rev-vdW-DF2": [8.0, 8.7, 9.2], "r²SCAN+rVV10": [8.8, 9.3, 9.7], "optB88-vdW": [7.5, 8.3, 8.8], "RPBE": [6.5, 7.4, 8.1], "range": [2.3, 1.9, 1.6], "range_without_RPBE": [1.3, 1.0, 0.9]}}, "backward": {"rev-vdW-DF2_zero_point_change_to_the_top_eV": 0.0, "rev-vdW-DF2_prefactor_over_the_top_at_300_°C_per_s": "3.9e+12", "log10_rate_constant_per_s": {"rev-vdW-DF2": [11.4, 11.6, 11.8], "r²SCAN+rVV10": [10.4, 10.8, 11.1], "optB88-vdW": [12.2, 12.2, 12.3], "RPBE": [11.1, 11.4, 11.6], "range": [1.8, 1.4, 1.2], "range_without_RPBE": [1.8, 1.4, 1.2]}}, "from_the_gas": {"about": "Of an ideal gas that is trapped at every collision, and then either leaves or takes this step, on 15 sites a nm².", "collisions_per_site_and_s_at_10_Pa": [11000.0, 9600.0, 8900.0], "log10_chance_per_collision": {"rev-vdW-DF2": [0.0, 0.0, 0.0], "r²SCAN+rVV10": [0.0, 0.0, 0.0], "optB88-vdW": [0.0, 0.0, 0.0], "RPBE": [-0.2, -0.8, -1.3], "range": [0.2, 0.8, 1.3], "range_without_RPBE": [0.0, 0.0, 0.0]}}}, "in_rev-vdW-DF2": {"apart": {"AlH(CH3)2*": "Al to 2 Al and 2 Ni; H to 1 Ni", "AlH(CH3)*": "Al to 2 Al and 2 Ni; H to 1 Ni", "CH3*": "C to 1 Al and 2 Ni"}, "along_the_path": {"before": {"eV_against_the_top_on_the_structures_mesh": -0.4, "parting_Al1–C6_Å": 1.99, "bonded": "Al to 2 Al and 2 Ni; H to 1 Ni"}, "top": {"eV_against_the_top_on_the_structures_mesh": 0.0, "parting_Al1–C6_Å": 2.99, "bonded": "Al to 2 Al and 2 Ni; C to 1 Al; H to 1 Ni"}, "after": {"eV_against_the_top_on_the_structures_mesh": -0.02, "parting_Al1–C6_Å": 3.25, "bonded": "Al to 2 Al and 2 Ni; C to 1 Al and 1 Ni; H to 1 Ni"}}, "at_the_top": {"bonds_to_the_slab_Å": {"Al1–Ni(s)": [2.35, 2.43], "Al1–Al(s)": [2.77, 2.82], "C6–Al(s)": [2.09], "H10–Ni(s)": [1.56]}, "own_bonds_Å": {"Al1–C2": 1.96, "Al1–H10": 1.87}, "bader_charge_e": -0.01, "bader_charges_e": {"Al1": 1.82, "C2": -0.73, "C6": -0.68}, "work_function_eV": {"clean": 4.89, "with_it": 4.43}, "d_band_centre_of_the_bonded_atoms_when_clean_eV": -1.53, "largest_move_of_a_slab_atom_Å": 0.17, "wavenumbers_cm-1": "76i 46 78 87 132 160 176 239 260 349 384 560 610 634 647 650 878 1173 1179 1345 1369 1395 1397 1612 2732 2914 2939 2991 3013 3024", "structure_Å": "Al1 0.00 0.00 1.81; C2 -0.02 -0.24 3.75; H3 0.72 -1.02 4.03; H4 -1.01 -0.58 4.10; H5 0.24 0.68 4.29; C6 -2.10 2.13 1.95; H7 -2.49 3.18 1.91; H8 -2.90 1.55 2.43; H9 -1.23 2.20 2.63; H10 0.97 1.56 1.50; Al(s) -1.71 1.31 0.07; Al(s) 1.77 -1.14 -0.06; Ni(s) 0.93 1.27 -0.03; Ni(s) -0.77 -1.06 -0.14"}}, "run_times": ["a search for a fragment's poses with the learned potential PET-MAD (74 atoms): 594 s on 16 vCPUs (AMD EPYC).", "a search for a step's saddles with the learned potential PET-MAD (74 atoms): 321 s on 16 vCPUs (AMD EPYC).", "rev-vdW-DF2 search for a saddle and its ends in our DFT code, with the learned potential PET-MAD choosing the steps (74 atoms): 307 s on 16 vCPUs (AMD EPYC).", "rev-vdW-DF2 relaxation of a slab in our DFT code (64 atoms): 23 s on 16 vCPUs (AMD EPYC).", "rev-vdW-DF2 single point on a slab in our DFT code, with a search for lower electronic states, 3 runs (64 to 74 atoms): 12 to 217 s each on 16 vCPUs (AMD EPYC).", "r²SCAN+rVV10 single point on a slab in our DFT code, with a search for lower electronic states, 2 runs (64 to 74 atoms): 68 to 126 s each on 16 vCPUs (AMD EPYC).", "optB88-vdW single point on a slab in our DFT code, with a search for lower electronic states, 2 runs (64 to 74 atoms): 25 to 43 s each on 16 vCPUs (AMD EPYC).", "RPBE single point on a slab in our DFT code, with a search for lower electronic states, 2 runs (64 to 74 atoms): 17 to 37 s each on 16 vCPUs (AMD EPYC).", "searches for saddles and their ends with a learned potential, and not DFT (74 atoms): 16 s on one shared H100.", "rev-vdW-DF2 force constants of an adsorbate by finite differences in our DFT code, 2 runs (74 atoms): 296 to 356 s each on 16 vCPUs (AMD EPYC)."]}